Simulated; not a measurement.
{"formula": "MgSiO3", "space_group": "Pbcn", "property": "dielectric response", "method": {"name": "r²SCAN perturbation theory, at 0 K", "program": "dft", "known_error": "In our tests against measurements, in r²SCAN, electronic permittivities of main-group and closed-shell compounds were typically 4% too high (65 crystals), and static ones under 20 were 4% off (85, mostly measured at room temperature)."}, "notes": ["The indices and the reflectance, at normal incidence, hold well below the gap and above the vibrations, and the polarisability is by Clausius and Mossotti's relation. A single permittivity is a mean over directions, and the single index and the reflectance follow from the mean electronic permittivity. The principal indices are listed lowest first, and the birefringence is their spread.", "Tensors have x along a and y in the plane of a and b, and a Born tensor is that of the atom at its site's listed position, with a row for each direction of the field. An element's sites are numbered in the structure's order.", "The listed frequencies are harmonic, at Γ and transverse, with each degenerate set given once. Stability away from Γ wasn't calculated.", "The remaining notes are on the crystal's structure and ground state.", "A real form can lie above another if it is made at high pressure or temperature. DFT can also misrank two forms, as r²SCAN puts rutile above anatase, and hcp Co above bcc.", "The gap in r²SCAN is typically 20 to 30% too narrow, by our tests."], "structure": {"cell": {"a": 9.264, "b": 8.726, "c": 5.318}, "sites": [["Mg", "4c", 0, 0.0962, 0.25], ["Mg", "4c", 0, 0.7372, 0.25], ["Si", "8d", 0.2078, 0.4088, 0.0663], ["O", "8d", 0.1181, 0.0939, 0.5783], ["O", "8d", 0.123, 0.2502, 0.0696], ["O", "8d", 0.1505, 0.4753, 0.79]], "relaxed_in": "r²SCAN", "starting_structure": "a measured one from the Crystallography Open Database"}, "values": {"static_permittivity": 6.61, "electronic_permittivity": 2.68, "ionic_permittivity": 3.93, "refractive_index": 1.64, "principal_refractive_indices": [1.636, 1.637, 1.64], "birefringence": 0.004, "reflectance_below_the_gap": 0.058, "electronic_polarisability_Å3_per_formula_unit": 4.61, "static_permittivity_tensor": [[6.44, 0, 0], [0, 7.09, 0], [0, 0, 6.31]], "electronic_permittivity_tensor": [[2.68, 0, 0], [0, 2.68, 0], [0, 0, 2.69]], "born_charges_e": [{"site": "Mg1", "mean": 2.13, "tensor": [[2.2, 0, -0.02], [0, 2.14, 0], [-0.04, 0, 2.06]]}, {"site": "Mg2", "mean": 2.1, "tensor": [[2.23, 0, 0.15], [0, 2.1, 0], [0.11, 0, 1.97]]}, {"site": "Si", "mean": 3.15, "tensor": [[2.97, 0.2, 0.04], [0.03, 3.05, 0.07], [0.07, 0.19, 3.41]]}, {"site": "O1", "mean": -1.76, "tensor": [[-2.2, 0, 0.03], [0.1, -1.52, -0.01], [0.04, 0.01, -1.55]]}, {"site": "O2", "mean": -1.71, "tensor": [[-1.62, -0.4, -0.04], [-0.43, -1.95, 0.06], [-0.04, 0.09, -1.55]]}, {"site": "O3", "mean": -1.8, "tensor": [[-1.37, -0.17, -0.04], [-0.14, -1.71, 0.67], [-0.04, 0.74, -2.33]]}], "infrared_active_frequencies_cm-1": [113, 120, 150, 174, 201, 205, 207, 265, 280, 282, 296, 321, 328, 332, 334, 340, 371, 373, 387, 399, 415, 426, 432, 452, 462, 483, 487, 514, 538, 542, 544, 636, 663, 760, 899, 936, 942, 951, 952, 1013, 1047, 1059, 1077], "permittivity_that_each_adds": [0.01, 0.02, 0.0, 0.02, 0.01, 0.04, 0.4, 0.01, 0.01, 0.28, 0.07, 0.07, 0.01, 0.62, 0.02, 0.17, 0.11, 0.05, 0.04, 0.0, 0.0, 0.0, 0.09, 0.2, 0.31, 0.56, 0.04, 0.01, 0.02, 0.03, 0.05, 0.02, 0.02, 0.0, 0.08, 0.14, 0.01, 0.15, 0.05, 0.06, 0.01, 0.06, 0.06], "other_optical_frequencies_cm-1": [78, 110, 126, 138, 145, 179, 191, 198, 205, 207, 212, 215, 216, 254, 255, 262, 268, 273, 277, 287, 289, 300, 310, 315, 315, 333, 336, 337, 345, 372, 373, 378, 386, 387, 389, 409, 420, 433, 435, 441, 445, 466, 468, 469, 482, 496, 510, 518, 527, 527, 538, 549, 567, 570, 667, 670, 714, 729, 746, 898, 920, 929, 939, 943, 1012, 1012, 1013, 1029, 1031, 1033, 1041, 1056, 1062, 1158], "highest_polar_longitudinal_frequency_cm-1": 1148}, "measured": ["Measured on MgSiO3 (Pbca): electronic permittivity 2.76 (along a, 60 K, polarised infrared reflectance).", "Measured on MgSiO3 (Pbca): electronic permittivity 2.69 (along b, 60 K, polarised infrared reflectance).", "Measured on MgSiO3 (R-3): highest zone-centre phonon 802 cm⁻¹ (powder, 293 K, Raman spectroscopy).", "Measured on MgSiO3 (clinoenstatite): refractive index 1.66 (at 589 nm, single value).", "Measured on MgSiO3 (clinoenstatite, P21/c): refractive index 1.66 (at 589 nm).", "Measured on MgSiO3 (enstatite (orthorhombic)): refractive index 1.65 (at 589 nm, single value).", "Measured: size of the birefringence 0.01 (protoenstatite, at 589 nm).", "Measured on MgSiO3 (phase not stated): static permittivity 6 (ceramic, at 1 MHz)."], "ground_state": {"method": "r²SCAN", "program": "dft", "energy_above_hull_meV_per_atom": 6, "magnetic_order": "none"}, "notes_on_the_results": {"notes": ["Of the 3.93 that the ions add to the mean permittivity, 0.62 comes from the vibration at 332 cm⁻¹ (kinetic energy 49% O and 45% Mg), 0.56 from that at 483 cm⁻¹ (68% O, 16% Si and 15% Mg) and 0.40 from that at 207 cm⁻¹ (68% O and 24% Mg). The polar vibrations' mean frequency, weighted by what each adds and taken over inverse squares, is 354 cm⁻¹. That leaves out those under 205 cm⁻¹, which together add only 0.06.", "The lowest optical vibration's kinetic energy is 63% O, 25% Si and 12% Mg, and the highest one's 57% O and 42% Si.", "The structure's symmetry forbids piezoelectricity.", "The remaining notes are on the crystal's structure and ground state.", "The crystal lies 6 meV per atom above another structure of this formula, a measured one (COD 1548551) in space group P2_1/c."]}, "run_times": {"this_property": ["r²SCAN DFPT Γ-point phonons, permittivity and Born charges with their ground state (40 atoms, 24 k-points, further k-points of its own for the field's response): 2.0 min on 16 vCPUs (AMD EPYC)."]}}